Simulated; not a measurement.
{"formula": "NaAgCaBr4", "space_group": "Imma", "property": "relaxed structure and formation energy", "method": {"name": "r²SCAN+rVV10", "program": "dft"}, "notes": ["A learned potential took the relaxation's first steps, and DFT finished it. No distortion of lower symmetry was looked for, except any that an order of spins or orbitals brings, so the crystal may be unstable against one.", "The hull is built from a list of measured and predicted phases of these elements, in the same method. Most of those were relaxed by a learned potential and then loosely by DFT, which in a few left the potential's cell as it was.", "In our tests the cohesive energies of 22 transition metals missed by 0.4 eV per atom on average, and a compound carries its elements' errors in proportion.", "A label such as Br1 counts that element's sites, in the structure's order.", "The formation energy is relative to bcc Na, fcc Ag, fcc Ca and solid Br₂.", "Our list of phases has no other structure of this formula, so none was compared.", "r²SCAN+rVV10 puts Cu's and Ag's filled d levels too high, so such a compound's gap is typically 1 to 2 eV too narrow, and can close."], "structure": {"cell": {"a": 8.24, "b": 8.597, "c": 11.802}, "sites": [["Na", "4c", 0.25, 0.25, 0.25], ["Ag", "4e", 0, 0.25, 0.6448], ["Ca", "4a", 0, 0, 0], ["Br", "8h", 0, 0.0156, 0.2418], ["Br", "8i", 0.2385, 0.25, 0]], "relaxed_in": "r²SCAN+rVV10", "before_relaxation": {"source": "a calculated one from the Alexandria database", "space_group": "Imma", "cell": {"a": 8.45, "b": 8.662, "c": 12.11}, "sites": [["Na", "4c", 0.25, 0.25, 0.25], ["Ag", "4e", 0, 0.25, 0.6418], ["Ca", "4a", 0, 0, 0], ["Br", "8h", 0, 0.0129, 0.2387], ["Br", "8i", 0.2364, 0.25, 0.0003]]}}, "values": {"formation_energy_eV_per_atom": -1.598, "energy_above_hull_meV_per_atom": 26, "cohesive_energy_eV_per_atom": 3.38, "band_gap_eV": 3.47, "gap_is_direct": true, "least_direct_gap_eV": 3.47, "density_g_per_cm3": 3.9, "volume_Å3_per_atom": 29.86, "magnetic_order": "none", "dimensions_of_bonding": 3, "is_polar": false, "nearest_neighbours_Å": {"Ag–Br": 2.65, "Ca–Br": 2.86, "Na–Br": 2.88}, "neighbours": {"Na": "6 Br (4 at 2.88 and 2 at 2.95 Å) [NaBr₆ octahedron, angles 87 to 93°]", "Ag": "4 Br (2 at 2.65 and 2 at 2.75 Å) [AgBr₄ tetrahedron, angles 103 to 119°]", "Ca": "6 Br (2 at 2.86 and 4 at 2.91 Å) [CaBr₆ octahedron, angles 85 to 95°]", "Br1": "1 Ag at 2.65 Å, 1 Ca at 2.86 Å and 2 Na at 2.88 Å", "Br2": "1 Ag at 2.75 Å, 2 Ca at 2.91 Å and 1 Na at 2.95 Å"}, "lowest_mixture_of_other_formulas": [{"formula": "CaBr2", "space_group": "R-3m", "share_of_atoms": 0.429, "formation_energy_eV_per_atom": -2.298, "structure_is_from": "Alexandria"}, {"formula": "AgBr", "space_group": "Fm-3m", "share_of_atoms": 0.286, "formation_energy_eV_per_atom": -0.436, "structure_is_from": "the Materials Project"}, {"formula": "NaBr", "space_group": "Fm-3m", "share_of_atoms": 0.286, "formation_energy_eV_per_atom": -1.8, "structure_is_from": "the Materials Project"}], "energy_above_that_mixture_meV_per_atom": 26}, "notes_on_the_results": {"notes": ["Through its 6 Br, Na shares edges with 2 Na and 4 Ca, and corners with 6 Ag. Through its 4 Br, Ag shares corners with 6 Na and 6 Ca. Through its 6 Br, Ca shares edges with 4 Na and 2 Ca, and corners with 6 Ag.", "The CaBr₂ in the mixture lies 7 meV per atom below a measured form, which is in space group Pnnm (COD 4031227).", "No moments survive from a start with parallel spins.", "The band gap is direct, at Γ."], "on_the_method": {"known_error": "On compounds with a large volume per atom in our tests, it missed measured formation enthalpies by 0.06 eV per atom and volumes by 1.7% on average. Its competing phases and elements may have used any of our builds. Put on one zero, their energies agreed within 0.13 meV per atom in nine of ten, but about one magnetic run in fifty ended in another state."}}, "run_times": {"relaxation_and_ground_state": ["The learned potential PET-MAD, first guess at the structure, which DFT may not use (14 atoms): 19 s on 4 vCPUs (AMD EPYC).", "r²SCAN+rVV10 single point (14 atoms, 3×3×3 k-mesh, spin-polarised): 15 s on 4 vCPUs (Intel Xeon).", "r²SCAN+rVV10 single point (14 atoms, 5×5×5 k-mesh): 11 s on 16 vCPUs (Intel Xeon).", "r²SCAN+rVV10 relaxation (14 atoms, 3×3×3 k-mesh, 5 steps): 9 s on 16 vCPUs (Intel Xeon).", "r²SCAN+rVV10 single point with band energies (14 atoms, 3×3×3 k-mesh, bands at 55 k-points): 9 s on 16 vCPUs (AMD EPYC).", "r²SCAN+rVV10 single point with band energies (14 atoms, 3×3×3 k-mesh, bands at 4 k-points): 15 s on 4 vCPUs (Intel Xeon).", "Together these used 11 vCPU-minutes."]}}